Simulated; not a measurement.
{"formula": "ZrRhGa", "space_group": "P6_3/mmc", "property": "plasma frequency and Fermi velocity", "method": {"name": "r²SCAN", "program": "The DFT code and BoltzTraP2 26.3.1", "known_error": "In our tests on 28 metals, its plasma frequencies missed the measured ones by 13% in the median and were mostly too high, most of all in the magnets Fe and FeSn, at 1.7 and 2.6 times the measured."}, "notes": ["BoltzTraP2 interpolated the bands from 432 irreducible k-points. The sums over the Fermi surface are at 300 K, without spin–orbit coupling. The plasma frequency is Drude's, unscreened. All electrons are taken to have one mean free path λ, which isn't calculated. Correlations that make electrons heavier are left out."], "values": {"plasma_frequency_eV": 4.76, "rms_fermi_velocity_1e5_m_per_s": 4.76, "resistivity_times_mean_free_path_1e-16_ohm_m2": 11.5, "lowest_plasma_frequency_eV": 4.17, "highest_plasma_frequency_eV": 5.74, "resistivity_times_mean_free_path_along_best_axis_1e-16_ohm_m2": 7.77, "resistivity_times_mean_free_path_along_worst_axis_1e-16_ohm_m2": 15.0}, "structure": {"cell": {"a": 4.466, "c": 5.713}, "sites": [["Zr", "2a", 0, 0, 0], ["Rh", "2c", "1/3", "2/3", 0.25], ["Ga", "2d", "1/3", "2/3", 0.75]], "relaxed_in": "r²SCAN", "starting_structure": "a calculated one from the Alexandria database"}, "ground_state": {"method": "r²SCAN", "program": "dft", "energy_above_hull_meV_per_atom": 77, "magnetic_order": "none"}, "notes_on_the_results": {"notes": ["The plasma frequency is 4.17 eV in the ab plane and 5.74 along c, with a root mean square of 4.76. On their own k-mesh, these sums have 0.63 states per eV and atom at the Fermi level.", "The resistivity times λ is 15.0 × 10⁻¹⁶ Ω m² in the ab plane and 7.77 along c, with a harmonic mean of 11.5.", "The remaining notes are on the crystal's structure and ground state.", "The crystal lies 77 meV per atom above another structure of this formula, one from the Materials Project in space group P-62m."]}, "run_times": {"this_property": ["r²SCAN single point with band energies, 4 runs (6 atoms, 567 k-points): from 15 s (bands at 320 k-points) to 20 s (bands at 189 k-points) on 4 vCPUs (Intel Xeon), summing to 69 s.", "r²SCAN single point with band energies (6 atoms, 567 k-points, bands at 432 k-points): 7 s on 16 vCPUs (Intel Xeon).", "BoltzTraP2, band interpolation and Boltzmann transport, 3 runs (6 atoms, 7 bands): from 12 s (80 irreducible k-points) to 19 s (432 irreducible k-points) on 4 vCPUs (AMD EPYC), summing to 47 s.", "Together these used 9.6 vCPU-minutes."]}}